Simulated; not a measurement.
{"formula": "MgRuO4", "space_group": "Pnc2", "property": "altermagnetism and spin splitting", "method": {"name": "r²SCAN", "program": "The DFT code and BoltzTraP2 26.3.1", "known_error": "Its classing of a given order agreed with a second analysis for all 137 antiferromagnets in our tests, and r²SCAN overstated the largest splitting by 40% in the one metal that we set against photoemission (Yang et al., arXiv:2405.12575)."}, "notes": ["These values belong to the calculated collinear order, which may well not be the real one, and another order would have others.", "In the calculated order, spins are opposed in all of the Ru–Ru pairs at 3.58 Å and in none at 4.49 Å. The real crystal's pattern can be another.", "A mean splitting is over a k-mesh with points where symmetry allows no splitting, which in our tests made it typically 5% too low, and can hide most of a small one.", "The remaining notes are on the crystal's structure and ground state.", "Without a U, r²SCAN can turn an insulating oxide or halide with moments into a metal.", "r²SCAN can give a metal moments that are too large, or that the real one lacks, and can choose the wrong order."], "caution": "The crystal's structure or ground state is in some doubt; see the notes after the results.", "structure": {"cell": {"a": 5.055, "b": 4.494, "c": 5.57}, "sites": [["Mg", "2a", 0, 0, 0], ["Ru", "2b", 0.5, 0, 0.3114], ["O", "4c", 0.1896, 0.2097, 0.2848], ["O", "4c", 0.3478, 0.744, 0.5444]], "relaxed_in": "r²SCAN", "starting_structure": "a calculated one from the Alexandria database"}, "values": {"is_altermagnet": true, "largest_spin_moment_within_a_sphere_μB": 0.84, "wave_type": "d", "mean_splitting_in_the_top_1_eV_of_filled_states_eV": 0.026, "mean_splitting_in_the_bottom_1_eV_of_empty_states_eV": 0.031, "largest_splitting_in_those_filled_states_eV": 0.147, "largest_spin_polarisation_of_a_current_percent": 23, "is_clearly_below_other_sorts_of_order": null, "best_other_order_less_best_altermagnet_meV_per_magnetic_atom": 32}, "ground_state": {"method": "r²SCAN", "program": "dft", "energy_above_hull_meV_per_atom": 76, "magnetic_order": "antiferromagnetic"}, "notes_on_the_results": {"notes": ["It is an altermagnet, of d-wave type. No translation or inversion takes one spin's atoms to the other's, but a glide reflection does. So the two spins' bands are split, with a sign that changes across two surfaces through Γ. Of the orders that were searched, the best that isn't an altermagnet lies 32 meV per Ru higher. That compares the best order of each sort on the structure and k-points of the search's rougher runs, and so leaves out what each gains by relaxing. An order that alternates from cell to cell is no altermagnet. For each of the 7 distinct ways to double the cell, the one that is most like this order was also run, with no atom moved from this order's own relaxed structure. The lowest of those, which alternates across the (001) planes, lies 40 meV per Ru higher. The energy that is given for the best other order counts the lowest of the doubled cells too.", "The splittings leave out spin–orbit coupling, and are between each band and the same band of the other spin at its k-point. The largest splitting found in the top 1 eV of the filled states is 0.15 eV, between −0.10 and +0.04 eV from the Fermi level, at a point near k = (0.25, 0.31, 0.02). Bands are paired in order of energy, which understates a splitting where they cross. By BoltzTraP2, at 300 K and with one relaxation time for both spins, a current is polarised by up to 23%, one way along [1 1 0] and the other way along [1 −1 0]. Here k is in the reciprocal axes of the conventional cell.", "The remaining notes are on the crystal's structure and ground state.", "The ground state leaves out spin–orbit coupling, which is strong on Ru, and can change or remove the moments, and with them the order and any gap."]}, "run_times": {"this_property": ["BoltzTraP2, band interpolation and Boltzmann transport for one spin (12 atoms, 4 bands, 455 irreducible k-points): 3 s on 16 vCPUs (Intel Xeon).", "r²SCAN single point, 9 runs (spin-polarised): from 18 s (12 atoms, 384 k-points) to 31 s (24 atoms, 192 k-points) on 16 vCPUs (AMD EPYC), summing to 3.7 min.", "Together these used 59 vCPU-minutes."]}}